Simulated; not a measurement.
{"formula": "Tl2Hg3Te4", "space_group": "C2/c", "property": "relaxed structure and ground state", "method": {"name": "vdW-DF-cx", "program": "VASP 6.6.1", "in_general": "The crystal is relaxed with density functional theory in VASP, a plane-wave PAW code, using vdW-DF-cx, a nonlocal van der Waals functional, with spin. DFT starts from a learned potential's guess (PET-MAD or PET-OMat) where that lies near the starting structure, and from the starting structure too where the guess goes far. A few collinear magnetic orders are tried wherever a moment survives, and the relaxation keeps the starting symmetry unless such an order lowers it. All this is at 0 K, for perfectly ordered crystals, without zero-point energy, spin–orbit coupling or a Hubbard U. VASP gives the energies, forces and stresses, and our own optimiser moves the atoms and the cell, with the stress corrected for the finite cutoff.", "caveats": ["Spin–orbit coupling, which is left out, may narrow or close this gap. In our tests on 202 insulators with thallium, pooled over methods from PBE and r²SCAN to hybrids and G₀W₀, it took 0.15 eV off the gap in the median, and up to 1.0."]}, "structure": {"cell": {"a": 12.55, "b": 7.484, "c": 13.526, "beta": 117.71}, "sites": [["Tl", "8f", 0.1492, 0.086, 0.0387], ["Hg", "4e", 0, 0.1412, 0.25], ["Hg", "8f", 0.059, 0.3749, 0.6531], ["Te", "8f", 0.1114, 0.3679, 0.4403], ["Te", "8f", 0.1921, 0.0973, 0.7779]], "relaxed_in": "vdW-DF-cx", "starting_structure": "a measured one from the Crystallography Open Database", "before_relaxation": {"space_group": "C2/c", "cell": {"a": 12.648, "b": 7.357, "c": 13.701, "beta": 117.48}, "sites": [["Tl", "8f", 0.1516, 0.0912, 0.0383], ["Hg", "4e", 0, 0.1381, 0.25], ["Hg", "8f", 0.0692, 0.3858, 0.6519], ["Te", "8f", 0.1053, 0.3702, 0.4337], ["Te", "8f", 0.185, 0.0987, 0.7702]]}}, "values": {"volume_Å3_per_atom": 31.24, "density_g_per_cm3": 8.98, "formation_energy_eV_per_atom": -0.152, "band_gap_eV": 0.42, "least_direct_gap_eV": 0.42, "magnetic_order": "none"}, "measured": ["Measured at an unlisted temperature: a = 12.648 Å, b = 7.357 Å, c = 13.701 Å and β = 117.48° (Johnsen et al., Chemistry of Materials, 2011; COD 4000819). The relaxed volume is 0.6% smaller. In the measured cell, the relaxed fractional coordinates put every atom within 0.16 Å of its measured place."], "notes_on_the_results": {"notes": ["Relaxed Tl₂Hg₃Te₄: space group C2/c, 18 atoms in the primitive cell, 31.24 Å³ per atom, 8.98 g/cm³", "Neighbours: Tl has 5 Te at 3.31 to 3.81 Å, 1 Hg at 3.45 Å and 1 Tl at 3.62 Å [1 more Te at 4.01 Å]. Hg1 has 4 Te (2 at 2.85 and 2 at 2.88 Å) [HgTe₄ tetrahedron, angles 103 to 121°]. Hg2 has 4 Te (2 at 2.71, 1 at 3.24 and 1 at 3.27 Å, the nearest two 163° apart) and 1 Tl at 3.45 Å [HgTe₄, with angles of 73 to 163°]. Te1 has 3 Hg (1 at 2.71, 1 at 2.85 and 1 at 3.24 Å, the nearest two 93° apart) and 2 Tl at 3.31 and 3.60 Å. Te2 has 3 Hg (1 at 2.71, 1 at 2.88 and 1 at 3.27 Å, the nearest two 99° apart) and 3 Tl (1 at 3.32, 1 at 3.34 and 1 at 3.81 Å). The shortest Hg–Hg distance is 3.56 Å.", "DFT ends in this structure both from the starting structure and from a learned potential's guess.", "Formation energy: −0.152 eV per atom, from hcp Tl (space group P6_3/mmc), β-Hg (space group I4/mmm; vdW-DF-cx puts this form 13 meV per atom lower than α-Hg) and trigonal Te (space group P3_121).", "Magnetism: no moments survive from a start with parallel spins.", "Band gap (vdW-DF-cx): 0.42 eV, direct, at Γ. Spin–orbit coupling, which is left out, may narrow or close this gap. In our tests on 202 insulators with thallium, pooled over methods from PBE and r²SCAN to hybrids and G₀W₀, it took 0.15 eV off the gap in the median, and up to 1.0."]}, "run_times": {"this_calculation": ["VASP, vdW-DF-cx single point, 4 runs (18 atoms): from 2.3 min (15 k-points, spin-polarised, light settings) to 7.2 min (4×4×4 k-mesh) on 32 vCPUs, summing to 19 min.", "The learned potential PET-OMat, finite-difference Hessian to precondition DFT's relaxation, 4 runs (18 atoms): 9 to 13 s each on 4 vCPUs (AMD EPYC), summing to 45 s.", "VASP, vdW-DF-cx relaxation, 4 runs (18 atoms): from 9.5 min (48 k-points, 3 steps) to 16 min (15 k-points, 9 steps) on 32 vCPUs, summing to 47 min.", "VASP, vdW-DF-cx single point with band energies (18 atoms, 48 k-points, bands at 119 k-points): 12 min on 32 vCPUs (Intel Xeon).", "Together these used 41 vCPU-hours."]}}